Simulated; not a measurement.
{"formula": "YNiGa5", "space_group": "P4/mmm", "property": "electron–phonon coupling and superconductivity", "method": {"name": "Harmonic phonons and their coupling to the electrons by linear response in r²SCAN, without spin–orbit coupling, and then the isotropic Eliashberg equations, with an assumed μ* of 0.13, the conventional value (arXiv:cond-mat/9604124), which we take at the phonons' root mean square energy", "program": "dft", "known_error": "In our tests on 39 superconductors it gave 0.3 to 5.5 times the measured transition temperature, and typically 1.3 times, on 20 its λ was typically 1.5 times the value inferred from experiment, and a few metals that hardly superconduct, or don't, got transitions of up to 12 K."}, "notes": ["The mesh of phonons stands for a supercell 13 Å wide. The electrons' smearing of 0.4 eV, with which the phonons were calculated, can hide a weak charge-density wave. For the sums over the Fermi surface, the phonons and their coupling were interpolated onto a much denser mesh.", "With an eighth of the points on the mesh for the Fermi surface, λ comes out within 1%, and the transition within 0.1 K. The full mesh's density of states is within 3% of the converged one. The phonons' own mesh wasn't refined. At q = (0.5, 0, 0), q = (0.5, 0, 0.5), q = (0.5, 0.5, 0) and q = (0.5, 0.5, 0.5) in the reciprocal axes of the cell that is given, where a distortion would double the primitive cell, the phonons are merely interpolated, so an instability there could be missed.", "Our own script gets the gap at 0 K, which is Δ and not 2Δ, from the isotropic transition by Mitrović's fit, the coherence length from that gap, and the penetration depth from λ and the plasma energy, as means over directions for a crystal without defects."], "caution": "Some of these results are doubtful; see the notes after them.", "structure": {"cell": {"a": 4.224, "c": 6.738}, "sites": [["Y", "1a", 0, 0, 0], ["Ni", "1b", 0, 0, 0.5], ["Ga", "1c", 0.5, 0.5, 0], ["Ga", "4i", 0, 0.5, 0.3088]], "relaxed_in": "r²SCAN", "starting_structure": "a calculated one from the Open Quantum Materials Database"}, "values": {"electron_phonon_coupling_lambda": 0.48, "lambda_by_the_element_that_moves": {"Y": 0.06, "Ni": 0.05, "Ga": 0.38}, "three_lowest_branches_share_of_lambda_percent": 31, "most_strongly_coupled_share_of_the_zone_that_gives_half_of_lambda_percent": 46, "superconducting_temperature_K": 0.82, "superconducting_temperature_at_other_mu_star_K": {"0.10": 1.5, "0.16": 0.4}, "superconducting_temperature_anisotropic_K": 0.86, "superconducting_temperature_by_mcmillans_formula_K": 0.94, "superconducting_temperature_by_allen_and_dynes_formula_K": 0.96, "superconducting_gap_meV": 0.12, "london_penetration_depth_nm": 41, "coherence_length_nm": 920, "sommerfeld_coefficient_with_phonon_enhancement_mJ_per_K2_per_mol_of_formula_units": 8.5, "states_of_both_spins_at_fermi_level_per_eV_per_atom": 0.35, "plasma_energy_eV": 5.9, "root_mean_square_fermi_speed_1e6_m_per_s": 0.81, "coupling_weighted_logarithmic_mean_phonon_energy_meV": 13, "coupling_weighted_root_mean_square_phonon_energy_meV": 16, "lambda_times_mean_square_phonon_energy_meV2": 120, "phonon_energy_below_which_half_of_lambda_lies_meV": 12, "highest_phonon_energy_meV": 31}, "ground_state": {"method": "r²SCAN", "program": "dft", "energy_above_hull_meV_per_atom": 23, "magnetic_order": "none"}, "notes_on_the_results": {"notes": ["The anisotropic transition temperature is from equations that let the gap vary over the Fermi surface, and follow the density of states away from the Fermi level. At a quarter of that temperature, the middle 90% of the states at the Fermi level have gaps of 0.103 to 0.152 meV, a spread of 39% of their mean. With a transition under 1 K, that spread is unsure, and isn't among the values."]}, "run_times": {"this_property": ["r²SCAN single point, 2 runs (7 atoms): 6 s (72 k-points) and 15 s (720 k-points) on 4 vCPUs (Intel Xeon).", "r²SCAN relaxation (7 atoms, 300 k-points, 4 steps): 13 s on 4 vCPUs (Intel Xeon).", "r²SCAN DFPT electron–phonon coupling with its ground state, Boltzmann resistivity and Eliashberg equations (7 atoms, 486 k-points, 18-point q-mesh, 9,216-point fine k- and q-mesh): 7.4 min on 60 vCPUs (Intel Xeon).", "Together these used 7.5 vCPU-hours."]}}